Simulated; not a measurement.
{"formula": "Al", "space_group": "P4_132", "property": "electric field gradients and quadrupole couplings", "method": {"name": "r²SCAN", "program": "dft", "known_error": "In our tests on 74 crystals, 83 quadrupole couplings of various elements lay typically 10% from the measured ones, and within 25% four times in five, though small ones can be far off."}, "notes": ["The gradients are for atoms at rest. Vzz is the tensor's principal value of largest size. A coupling is the size of eQVzz/h, for the isotope's tabulated quadrupole moment Q (Stone, IAEA, INDC(NDS)-0833, 2021). A site's number counts its element's sites in the structure's order."], "caution": "The crystal's structure or ground state is in some doubt; see the notes after the results.", "structure": {"cell": {"a": 6.903}, "sites": [["Al", "8c", 0.0539, 0.0539, 0.0539], ["Al", "12d", 0.125, 0.1943, 0.4443]], "relaxed_in": "r²SCAN", "starting_structure": "a calculated one from the Open Quantum Materials Database"}, "values": {"sites": {"Al1": {"Vzz_1e21_V_per_m2": 0.52, "asymmetry": 0.0, "Vzz_axis": "along ⟨111⟩", "isotope": "27Al", "quadrupole_coupling_size_MHz": 1.83, "highest_NQR_line_MHz": 0.549}, "Al2": {"Vzz_1e21_V_per_m2": -0.72, "asymmetry": 0.67, "Vzz_axis": "at 48° to its shortest bond (to Al)", "isotope": "27Al", "quadrupole_coupling_size_MHz": 2.57, "highest_NQR_line_MHz": 0.718}}}, "ground_state": {"method": "r²SCAN", "program": "dft", "energy_above_hull_meV_per_atom": 77, "magnetic_order": "none"}, "notes_on_the_results": {"notes": ["By Löwdin's projections, Al1's p orbital along the axis of Vzz holds 0.70 electrons, and the two across it 0.71 each on average; Al2's p orbital along the axis of Vzz holds 0.67 electrons, and the two across it 0.65 each on average. These counts move charge from anions to cations, so they compare only between sites with like neighbours, and to about 0.03 electron. In our tests an imbalance of under 0.2 electron followed the gradient poorly.", "The remaining notes are on the crystal's structure and ground state.", "Another structure of this formula, a measured one (COD 9012002) in space group Fm-3m, lies 76 meV per atom below the crystal."]}, "run_times": {"this_property": ["r²SCAN single point with electric field gradients (20 atoms, 9×9×9 k-mesh): 10 s on 16 vCPUs (Intel Xeon).", "r²SCAN single point with electric field gradients (20 atoms, 7×7×7 k-mesh): 22 s on 4 vCPUs (Intel Xeon).", "r²SCAN single point (20 atoms, 7×7×7 k-mesh): 12 s on 4 vCPUs (AMD EPYC).", "Together these used 4.9 vCPU-minutes."]}}